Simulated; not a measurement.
{"material": "amorphous In₀.₇B₀.₃O₁.₀₉N₀.₂₇ on 4H-SiC", "family": "amorphous insulators on GaN and silicon carbide", "design": {"channel": "4H-SiC", "host": "In", "guest": "B", "share": 0.3, "nitrogen": 0.2}, "what": "one periodic stack of amorphous In₀.₇B₀.₃O₁.₀₉N₀.₂₇ and 4H-SiC(0001), with two interfaces", "formula": "In35B15C120H24N16O63Si120", "method": "Quenched from the melt with the learned potential PET-MAD, and partly relaxed in r²SCAN with the channel's inner planes held. The barriers use this stack's line-up, HSE06 edges for the channel, and dielectric-dependent PBE0 edges for the vibrating glass. The channel is two mirrored halves, whose backs are capped with hydrogen and face each other across a gap.", "check_against_measurements": {"summary": "Barriers for holes were compared with 18 photoemission values from three groups, mostly of simple oxides on GaN. A change of insulator within one group's values was 0.63 eV off, against 1.03 eV for predicting no change, but among the metal oxides alone it was hardly better than predicting no change. Barriers for electrons failed the same check (1.6 eV off, no better than no change), and oxynitrides, the interface's own dipole and the other properties are unchecked.", "properties": {"barrier for holes": {"bar": "missed, with an error in a change of 0.63 eV, where 0.5 was allowed and predicting no change gives 1.03", "least_change_taken_as_resolved": "0.65 eV"}}, "failed": {"barrier for electrons": "an error in a change of 1.63 eV, against a bar of 0.50 and 1.60 for predicting no change"}}, "caveats": ["By our own rule, a cell is partly crystallised if its cations' strongest Bragg peak is over half a perfect crystal's. Glassy ones have 0.15 to 0.4 of it, and some lie between.", "The hybrid's gaps of these glasses can miss those of real films by about 2 eV either way. Silica's is 9.9 eV against a measured 8.9 (Afanas'ev and Stesmans, 2000), and MgO's barriers on GaN are 2.3 eV for holes and 0.1 for electrons, against a measured 1.2 and 2.8 (Supardan and colleagues, 2019)."], "caution": "Some of these results are doubtful; see the notes after them.", "quench_ps": 13.8, "partly_crystallised": false, "strongest_bragg_peak_of_the_cations": 0.286, "barriers_ev": {"electrons": -1.552, "holes": 1.308}, "r2scan_gap_at_one_k_point_ev": 1.159, "largest_force_left_ev_angstrom": 0.085, "structure_from_learned_potential": {"lattice_angstrom": [[9.228, 5.328, 0.0], [-9.228, 5.328, 0.0], [0.0, 0.0, 46.48]], "sites_fractional": [["Si", 0.9938, 0.4952, 0.591], ["Si", 0.1656, 0.8326, 0.5906], ["Si", 0.9943, 0.998, 0.5903], ["Si", 0.1668, 0.3387, 0.5897], ["Si", 0.3367, 0.6703, 0.5868], ["Si", 0.3327, 0.165, 0.5884], ["Si", 0.4971, 0.4997, 0.5877], ["Si", 0.663, 0.8329, 0.5899], ["Si", 0.4979, 0.9989, 0.5905], ["Si", 0.6637, 0.3326, 0.591], ["Si", 0.8279, 0.6628, 0.591], ["Si", 0.8305, 0.1696, 0.591], ["C", 0.1644, 0.6647, 0.5768], ["C", 0.3319, 0.9981, 0.576], ["C", 0.1643, 0.1673, 0.5769], ["C", 0.3318, 0.5016, 0.575], ["C", 0.5004, 0.836, 0.5745], ["C", 0.4991, 0.3328, 0.5757], ["C", 0.6657, 0.6675, 0.5761], ["C", 0.8301, 0.0011, 0.5768], ["C", 0.6637, 0.1668, 0.577], ["C", 0.8292, 0.4984, 0.5766], ["C", 0.9969, 0.8311, 0.5772], ["C", 0.9976, 0.3318, 0.5762], ["Si", 0.1658, 0.6662, 0.5358], ["Si", 0.3332, 0.9993, 0.5355], ["Si", 0.1657, 0.1666, 0.5358], ["Si", 0.3328, 0.5001, 0.5348], ["Si", 0.5005, 0.8344, 0.5348], ["Si", 0.5005, 0.3332, 0.5354], ["Si", 0.6672, 0.6672, 0.5356], ["Si", 0.8328, 0.0004, 0.536], ["Si", 0.6661, 0.1667, 0.5361], ["Si", 0.8324, 0.4997, 0.536], ["Si", 0.9993, 0.8326, 0.5361], ["Si", 0.9992, 0.3327, 0.5358], ["C", 0.1667, 0.5, 0.522], ["C", 0.3333, 0.8333, 0.522], ["C", 0.1667, 1.0, 0.522], ["C", 0.3333, 0.3333, 0.522], ["C", 0.5, 0.6667, 0.522], ["C", 0.5, 0.1667, 0.522], ["C", 0.6667, 0.5, 0.522], ["C", 0.8333, 0.8333, 0.522], ["C", 0.6667, 1.0, 0.522], ["C", 0.8333, 0.3333, 0.522], ["C", 0.0, 0.6667, 0.522], ["C", 0.0, 0.1667, 0.522], ["Si", 0.1667, 0.5, 0.4812], ["Si", 0.3333, 0.8333, 0.4812], ["Si", 0.1667, 1.0, 0.4812], ["Si", 0.3333, 0.3333, 0.4812], ["Si", 0.5, 0.6667, 0.4812], ["Si", 0.5, 0.1667, 0.4812], ["Si", 0.6667, 0.5, 0.4812], ["Si", 0.8333, 0.8333, 0.4812], ["Si", 0.6667, 1.0, 0.4812], ["Si", 0.8333, 0.3333, 0.4812], ["Si", 0.0, 0.6667, 0.4812], ["Si", 0.0, 0.1667, 0.4812], ["C", 0.1667, 0.6667, 0.4677], ["C", 0.3333, 0.0, 0.4677], ["C", 0.1667, 0.1667, 0.4677], ["C", 0.3333, 0.5, 0.4677], ["C", 0.5, 0.8333, 0.4677], ["C", 0.5, 0.3333, 0.4677], ["C", 0.6667, 0.6667, 0.4677], ["C", 0.8333, 0.0, 0.4677], ["C", 0.6667, 0.1667, 0.4677], ["C", 0.8333, 0.5, 0.4677], ["C", 0.0, 0.8333, 0.4677], ["C", 0.0, 0.3333, 0.4677], ["Si", 0.1667, 0.6667, 0.4271], ["Si", 0.3333, 0.0, 0.4271], ["Si", 0.1667, 0.1667, 0.4271], ["Si", 0.3333, 0.5, 0.4271], ["Si", 0.5, 0.8333, 0.4271], ["Si", 0.5, 0.3333, 0.4271], ["Si", 0.6667, 0.6667, 0.4271], ["Si", 0.8333, 0.0, 0.4271], ["Si", 0.6667, 0.1667, 0.4271], ["Si", 0.8333, 0.5, 0.4271], ["Si", 0.0, 0.8333, 0.4271], ["Si", 0.0, 0.3333, 0.4271], ["C", 1.0, 0.5, 0.4137], ["C", 0.1667, 0.8333, 0.4137], ["C", 0.0, 0.0, 0.4137], ["C", 0.1667, 0.3333, 0.4137], ["C", 0.3333, 0.6667, 0.4137], ["C", 0.3333, 0.1667, 0.4137], ["C", 0.5, 0.5, 0.4137], ["C", 0.6667, 0.8333, 0.4137], ["C", 0.5, 1.0, 0.4137], ["C", 0.6667, 0.3333, 0.4137], ["C", 0.8333, 0.6667, 0.4137], ["C", 0.8333, 0.1667, 0.4137], ["Si", 1.0, 0.5, 0.3729], ["Si", 0.1667, 0.8333, 0.3729], ["Si", 0.0, 0.0, 0.3729], ["Si", 0.1667, 0.3333, 0.3729], ["Si", 0.3333, 0.6667, 0.3729], ["Si", 0.3333, 0.1667, 0.3729], ["Si", 0.5, 0.5, 0.3729], ["Si", 0.6667, 0.8333, 0.3729], ["Si", 0.5, 1.0, 0.3729], ["Si", 0.6667, 0.3333, 0.3729], ["Si", 0.8333, 0.6667, 0.3729], ["Si", 0.8333, 0.1667, 0.3729], ["C", 0.1667, 0.6667, 0.3593], ["C", 0.3333, 0.0, 0.3593], ["C", 0.1667, 0.1667, 0.3593], ["C", 0.3333, 0.5, 0.3593], ["C", 0.5, 0.8333, 0.3593], ["C", 0.5, 0.3333, 0.3593], ["C", 0.6667, 0.6667, 0.3593], ["C", 0.8333, 0.0, 0.3593], ["C", 0.6667, 0.1667, 0.3593], ["C", 0.8333, 0.5, 0.3593], ["C", 0.0, 0.8333, 0.3593], ["C", 0.0, 0.3333, 0.3593], ["H", 0.1667, 0.6667, 0.3363], ["H", 0.3333, 0.0, 0.3363], ["H", 0.1667, 0.1667, 0.3363], ["H", 0.3333, 0.5, 0.3363], ["H", 0.5, 0.8333, 0.3363], ["H", 0.5, 0.3333, 0.3363], ["H", 0.6667, 0.6667, 0.3363], ["H", 0.8333, 0.0, 0.3363], ["H", 0.6667, 0.1667, 0.3363], ["H", 0.8333, 0.5, 0.3363], ["H", 0.0, 0.8333, 0.3363], ["H", 0.0, 0.3333, 0.3363], ["Si", 0.9936, 0.5006, 0.9983], ["Si", 0.1578, 0.8369, 0.999], ["Si", 0.9976, 0.009, 0.9996], ["Si", 0.1579, 0.331, 0.0011], ["Si", 0.3249, 0.6648, 0.9999], ["Si", 0.332, 0.1703, 0.9997], ["Si", 0.4982, 0.5083, 0.0002], ["Si", 0.664, 0.8311, 0.003], ["Si", 0.4966, 0.9972, 0.9988], ["Si", 0.6637, 0.3407, 0.0015], ["Si", 0.8362, 0.6739, 0.0011], ["Si", 0.8287, 0.165, 0.999], ["C", 0.1606, 0.6696, 0.0128], ["C", 0.3308, 0.0008, 0.0121], ["C", 0.1655, 0.1687, 0.0139], ["C", 0.3271, 0.4992, 0.0135], ["C", 0.4957, 0.8317, 0.0137], ["C", 0.4959, 0.3383, 0.0135], ["C", 0.6667, 0.6673, 0.0148], ["C", 0.8291, 0.0012, 0.0139], ["C", 0.663, 0.1681, 0.0122], ["C", 0.8316, 0.5045, 0.0142], ["C", 0.9982, 0.842, 0.0141], ["C", 0.9929, 0.3325, 0.0135], ["Si", 0.1653, 0.6671, 0.0535], ["Si", 0.3328, 0.9997, 0.0535], ["Si", 0.1666, 0.1667, 0.0543], ["Si", 0.332, 0.4996, 0.0541], ["Si", 0.4987, 0.8331, 0.0542], ["Si", 0.499, 0.3344, 0.0541], ["Si", 0.6668, 0.6662, 0.0548], ["Si", 0.8331, 0.0006, 0.0544], ["Si", 0.6664, 0.1667, 0.0536], ["Si", 0.8337, 0.501, 0.0543], ["Si", 0.0002, 0.8353, 0.0543], ["Si", 0.9984, 0.3333, 0.0539], ["C", 0.1667, 0.5, 0.0676], ["C", 0.3333, 0.8333, 0.0676], ["C", 0.1667, 1.0, 0.0676], ["C", 0.3333, 0.3333, 0.0676], ["C", 0.5, 0.6667, 0.0676], ["C", 0.5, 0.1667, 0.0676], ["C", 0.6667, 0.5, 0.0676], ["C", 0.8333, 0.8333, 0.0676], ["C", 0.6667, 1.0, 0.0676], ["C", 0.8333, 0.3333, 0.0676], ["C", 0.0, 0.6667, 0.0676], ["C", 0.0, 0.1667, 0.0676], ["Si", 0.1667, 0.5, 0.1083], ["Si", 0.3333, 0.8333, 0.1083], ["Si", 0.1667, 1.0, 0.1083], ["Si", 0.3333, 0.3333, 0.1083], ["Si", 0.5, 0.6667, 0.1083], ["Si", 0.5, 0.1667, 0.1083], ["Si", 0.6667, 0.5, 0.1083], ["Si", 0.8333, 0.8333, 0.1083], ["Si", 0.6667, 1.0, 0.1083], ["Si", 0.8333, 0.3333, 0.1083], ["Si", 0.0, 0.6667, 0.1083], ["Si", 0.0, 0.1667, 0.1083], ["C", 0.1667, 0.6667, 0.1219], ["C", 0.3333, 0.0, 0.1219], ["C", 0.1667, 0.1667, 0.1219], ["C", 0.3333, 0.5, 0.1219], ["C", 0.5, 0.8333, 0.1219], ["C", 0.5, 0.3333, 0.1219], ["C", 0.6667, 0.6667, 0.1219], ["C", 0.8333, 0.0, 0.1219], ["C", 0.6667, 0.1667, 0.1219], ["C", 0.8333, 0.5, 0.1219], ["C", 0.0, 0.8333, 0.1219], ["C", 0.0, 0.3333, 0.1219], ["Si", 0.1667, 0.6667, 0.1625], ["Si", 0.3333, 0.0, 0.1625], ["Si", 0.1667, 0.1667, 0.1625], ["Si", 0.3333, 0.5, 0.1625], ["Si", 0.5, 0.8333, 0.1625], ["Si", 0.5, 0.3333, 0.1625], ["Si", 0.6667, 0.6667, 0.1625], ["Si", 0.8333, 0.0, 0.1625], ["Si", 0.6667, 0.1667, 0.1625], ["Si", 0.8333, 0.5, 0.1625], ["Si", 0.0, 0.8333, 0.1625], ["Si", 0.0, 0.3333, 0.1625], ["C", 1.0, 0.5, 0.1759], ["C", 0.1667, 0.8333, 0.1759], ["C", 0.0, 0.0, 0.1759], ["C", 0.1667, 0.3333, 0.1759], ["C", 0.3333, 0.6667, 0.1759], ["C", 0.3333, 0.1667, 0.1759], ["C", 0.5, 0.5, 0.1759], ["C", 0.6667, 0.8333, 0.1759], ["C", 0.5, 1.0, 0.1759], ["C", 0.6667, 0.3333, 0.1759], ["C", 0.8333, 0.6667, 0.1759], ["C", 0.8333, 0.1667, 0.1759], ["Si", 1.0, 0.5, 0.2167], ["Si", 0.1667, 0.8333, 0.2167], ["Si", 0.0, 0.0, 0.2167], ["Si", 0.1667, 0.3333, 0.2167], ["Si", 0.3333, 0.6667, 0.2167], ["Si", 0.3333, 0.1667, 0.2167], ["Si", 0.5, 0.5, 0.2167], ["Si", 0.6667, 0.8333, 0.2167], ["Si", 0.5, 1.0, 0.2167], ["Si", 0.6667, 0.3333, 0.2167], ["Si", 0.8333, 0.6667, 0.2167], ["Si", 0.8333, 0.1667, 0.2167], ["C", 0.1667, 0.6667, 0.2303], ["C", 0.3333, 0.0, 0.2303], ["C", 0.1667, 0.1667, 0.2303], ["C", 0.3333, 0.5, 0.2303], ["C", 0.5, 0.8333, 0.2303], ["C", 0.5, 0.3333, 0.2303], ["C", 0.6667, 0.6667, 0.2303], ["C", 0.8333, 0.0, 0.2303], ["C", 0.6667, 0.1667, 0.2303], ["C", 0.8333, 0.5, 0.2303], ["C", 0.0, 0.8333, 0.2303], ["C", 0.0, 0.3333, 0.2303], ["H", 0.1667, 0.6667, 0.2533], ["H", 0.3333, 0.0, 0.2533], ["H", 0.1667, 0.1667, 0.2533], ["H", 0.3333, 0.5, 0.2533], ["H", 0.5, 0.8333, 0.2533], ["H", 0.5, 0.3333, 0.2533], ["H", 0.6667, 0.6667, 0.2533], ["H", 0.8333, 0.0, 0.2533], ["H", 0.6667, 0.1667, 0.2533], ["H", 0.8333, 0.5, 0.2533], ["H", 0.0, 0.8333, 0.2533], ["H", 0.0, 0.3333, 0.2533], ["N", 0.6359, 0.8376, 0.6265], ["O", 0.38, 0.315, 0.7413], ["B", 0.5044, 0.8399, 0.6284], ["O", 0.0222, 0.2266, 0.8611], ["B", 0.7505, 0.27, 0.8256], ["B", 0.8367, 0.776, 0.9069], ["N", 0.8412, 0.1547, 0.9607], ["O", 0.2241, 0.291, 0.8012], ["N", 0.2196, 0.77, 0.7328], ["O", 0.0017, 0.644, 0.6817], ["In", 0.139, 0.564, 0.7136], ["In", 0.1583, 0.6498, 0.6461], ["N", 0.1703, 0.9918, 0.6797], ["In", 0.1497, 0.6611, 0.9394], ["In", 0.3881, 0.7394, 0.8937], ["O", 0.6475, 0.3047, 0.8182], ["In", 0.6511, 0.7208, 0.7104], ["In", 0.7103, 0.8942, 0.8592], ["O", 0.9935, 0.1909, 0.7555], ["In", 0.5123, 0.3532, 0.9378], ["In", 0.2943, 0.458, 0.9364], ["In", 0.9905, 0.8259, 0.6497], ["In", 0.0985, 0.0529, 0.8092], ["N", 0.4065, 0.9316, 0.7804], ["N", 0.5045, 0.5389, 0.9635], ["In", 0.4329, 0.9577, 0.7344], ["O", 0.4542, 0.4596, 0.8403], ["N", 0.9843, 0.9963, 0.6274], ["O", 0.8162, 0.3199, 0.8967], ["In", 0.6078, 0.1612, 0.8802], ["B", 0.8577, 0.5971, 0.6898], ["O", 0.9971, 0.0403, 0.9647], ["O", 0.3114, 0.0971, 0.7958], ["In", 0.5365, 0.5331, 0.8807], ["N", 0.9668, 0.3581, 0.6967], ["O", 0.8892, 0.8773, 0.8451], ["O", 0.3696, 0.6959, 0.6233], ["B", 0.9667, 0.7973, 0.7725], ["In", 0.4359, 0.6194, 0.8179], ["O", 0.7385, 0.6394, 0.9008], ["O", 0.6089, 0.9688, 0.8919], ["B", 0.9833, 0.789, 0.9505], ["N", 0.9877, 0.4862, 0.6268], ["In", 0.2766, 0.1892, 0.7062], ["O", 0.8577, 0.703, 0.966], ["O", 0.4473, 0.1366, 0.7117], ["O", 0.5345, 0.723, 0.9259], ["O", 0.1312, 0.3066, 0.9658], ["O", 0.8898, 0.3672, 0.8183], ["O", 0.5683, 0.8577, 0.7261], ["O", 0.8305, 0.9011, 0.8991], ["O", 0.9653, 0.8121, 0.9221], ["O", 0.4361, 0.5749, 0.7722], ["O", 0.5678, 0.4582, 0.7861], ["In", 0.346, 0.0077, 0.6518], ["In", 0.8526, 0.2694, 0.7363], ["B", 0.3023, 0.9628, 0.7944], ["O", 0.1785, 0.8506, 0.8051], ["In", 0.8421, 0.351, 0.6574], ["O", 0.6633, 0.3571, 0.9666], ["In", 0.5978, 0.9984, 0.8007], ["O", 0.6795, 0.1022, 0.7115], ["B", 0.0464, 0.2805, 0.6936], ["O", 0.1855, 0.3569, 0.6249], ["O", 0.0067, 0.1717, 0.6741], ["O", 0.9222, 0.8413, 0.7973], ["O", 0.744, 0.3643, 0.7543], ["O", 0.363, 0.3201, 0.6693], ["B", 0.6709, 0.9725, 0.7097], ["O", 0.9548, 0.6633, 0.7707], ["O", 0.0199, 0.1897, 0.9217], ["In", 0.3295, 0.015, 0.9357], ["O", 0.2743, 0.6197, 0.6776], ["N", 0.198, 0.5433, 0.9077], ["O", 0.6154, 0.833, 0.8177], ["N", 0.9817, 0.4963, 0.9623], ["B", 0.8996, 0.1306, 0.778], ["In", 0.0461, 0.0695, 0.8876], ["In", 0.7814, 0.4929, 0.7925], ["O", 0.5592, 0.608, 0.675], ["In", 0.0254, 0.3601, 0.892], ["O", 0.3347, 0.1579, 0.6235], ["N", 0.3869, 0.3752, 0.9074], ["O", 0.2199, 0.5705, 0.816], ["In", 0.8083, 0.3267, 0.9413], ["N", 0.7392, 0.4505, 0.6868], ["O", 0.4948, 0.9832, 0.9636], ["B", 0.9954, 0.1659, 0.9519], ["O", 0.6599, 0.3307, 0.6266], ["O", 0.6997, 0.1346, 0.8393], ["O", 0.3139, 0.6501, 0.9652], ["In", 0.4366, 0.2919, 0.8167], ["O", 0.1694, 0.3231, 0.71], ["O", 0.5488, 0.182, 0.9218], ["In", 0.0758, 0.3429, 0.8216], ["N", 0.4922, 0.9691, 0.6281], ["In", 0.3581, 0.51, 0.6558], ["In", 0.6182, 0.473, 0.6523], ["In", 0.2264, 0.3654, 0.7578], ["O", 0.0196, 0.9014, 0.7522], ["O", 0.2931, 0.8378, 0.9126], ["O", 0.3423, 0.1793, 0.9644], ["In", 0.1686, 0.1738, 0.6465], ["O", 0.7533, 0.9357, 0.6924], ["O", 0.9354, 0.1125, 0.8052], ["O", 0.7942, 0.6304, 0.8272], ["O", 0.1875, 0.0988, 0.8516], ["In", 0.1841, 0.6864, 0.7789], ["O", 0.6308, 0.5823, 0.7429], ["O", 0.8518, 0.7195, 0.6987], ["In", 0.8126, 0.0057, 0.6497], ["O", 0.8252, 0.1779, 0.6265], ["N", 0.1683, 0.8331, 0.6277], ["O", 0.7632, 0.1086, 0.7722], ["In", 0.6601, 0.9718, 0.9363], ["O", 0.4296, 0.1565, 0.8595], ["O", 0.2407, 0.0643, 0.8978], ["N", 0.1317, 0.8417, 0.9617], ["O", 0.8138, 0.6569, 0.6268], ["O", 0.1146, 0.4835, 0.7569], ["O", 0.488, 0.4959, 0.6223], ["B", 0.8626, 0.7728, 0.8244], ["In", 0.0843, 0.8404, 0.7153], ["B", 0.5405, 0.5379, 0.7667], ["O", 0.6586, 0.8124, 0.9673], ["B", 0.5623, 0.6834, 0.9519], ["O", 0.5041, 0.7007, 0.8647], ["In", 0.5926, 0.3585, 0.726], ["B", 0.2929, 0.1057, 0.8701]]}, "structure_after_r2scan": {"lattice_angstrom": [[9.228, 5.328, 0.0], [-9.228, 5.328, 0.0], [0.0, 0.0, 46.48]], "sites_fractional": [["Si", 0.9962, 0.495, 0.5911], ["Si", 0.1666, 0.8307, 0.5904], ["Si", 0.9973, 0.9973, 0.5899], ["Si", 0.1697, 0.338, 0.5897], ["Si", 0.3386, 0.6688, 0.5866], ["Si", 0.3352, 0.1642, 0.5879], ["Si", 0.4998, 0.4986, 0.5875], ["Si", 0.6653, 0.8309, 0.5894], ["Si", 0.5007, 0.9983, 0.5898], ["Si", 0.6659, 0.3313, 0.5907], ["Si", 0.83, 0.6621, 0.5904], ["Si", 0.833, 0.1687, 0.5907], ["C", 0.1665, 0.6639, 0.5768], ["C", 0.3336, 0.9967, 0.5759], ["C", 0.1665, 0.1667, 0.5767], ["C", 0.3342, 0.5007, 0.575], ["C", 0.5022, 0.8346, 0.5742], ["C", 0.501, 0.3318, 0.5755], ["C", 0.6676, 0.6661, 0.5757], ["C", 0.8324, 0.0003, 0.5768], ["C", 0.6664, 0.166, 0.5768], ["C", 0.8316, 0.4976, 0.5765], ["C", 0.9989, 0.8305, 0.5769], ["C", 1.0, 0.3316, 0.5765], ["Si", 0.1661, 0.6659, 0.5357], ["Si", 0.3335, 0.9989, 0.5354], ["Si", 0.1661, 0.1667, 0.5357], ["Si", 0.3331, 0.4999, 0.5348], ["Si", 0.5007, 0.8341, 0.5346], ["Si", 0.5009, 0.3331, 0.5352], ["Si", 0.6673, 0.6669, 0.5353], ["Si", 0.8331, 0.0003, 0.5358], ["Si", 0.6666, 0.1666, 0.5359], ["Si", 0.8328, 0.4994, 0.5359], ["Si", 0.9996, 0.8325, 0.5359], ["Si", 0.9997, 0.3327, 0.5358], ["C", 0.1667, 0.5, 0.522], ["C", 0.3333, 0.8333, 0.522], ["C", 0.1667, 1.0, 0.522], ["C", 0.3333, 0.3333, 0.522], ["C", 0.5, 0.6667, 0.522], ["C", 0.5, 0.1667, 0.522], ["C", 0.6667, 0.5, 0.522], ["C", 0.8333, 0.8333, 0.522], ["C", 0.6667, 1.0, 0.522], ["C", 0.8333, 0.3333, 0.522], ["C", 0.0, 0.6667, 0.522], ["C", 0.0, 0.1667, 0.522], ["Si", 0.1667, 0.5, 0.4812], ["Si", 0.3333, 0.8333, 0.4812], ["Si", 0.1667, 1.0, 0.4812], ["Si", 0.3333, 0.3333, 0.4812], ["Si", 0.5, 0.6667, 0.4812], ["Si", 0.5, 0.1667, 0.4812], ["Si", 0.6667, 0.5, 0.4812], ["Si", 0.8333, 0.8333, 0.4812], ["Si", 0.6667, 1.0, 0.4812], ["Si", 0.8333, 0.3333, 0.4812], ["Si", 0.0, 0.6667, 0.4812], ["Si", 0.0, 0.1667, 0.4812], ["C", 0.1667, 0.6667, 0.4677], ["C", 0.3333, 0.0, 0.4677], ["C", 0.1667, 0.1667, 0.4677], ["C", 0.3333, 0.5, 0.4677], ["C", 0.5, 0.8333, 0.4677], ["C", 0.5, 0.3333, 0.4677], ["C", 0.6667, 0.6667, 0.4677], ["C", 0.8333, 0.0, 0.4677], ["C", 0.6667, 0.1667, 0.4677], ["C", 0.8333, 0.5, 0.4677], ["C", 0.0, 0.8333, 0.4677], ["C", 0.0, 0.3333, 0.4677], ["Si", 0.1667, 0.6667, 0.4271], ["Si", 0.3333, 0.0, 0.4271], ["Si", 0.1667, 0.1667, 0.4271], ["Si", 0.3333, 0.5, 0.4271], ["Si", 0.5, 0.8333, 0.4271], ["Si", 0.5, 0.3333, 0.4271], ["Si", 0.6667, 0.6667, 0.4271], ["Si", 0.8333, 0.0, 0.4271], ["Si", 0.6667, 0.1667, 0.4271], ["Si", 0.8333, 0.5, 0.4271], ["Si", 0.0, 0.8333, 0.4271], ["Si", 0.0, 0.3333, 0.4271], ["C", 1.0, 0.5, 0.4137], ["C", 0.1667, 0.8333, 0.4137], ["C", 0.0, 0.0, 0.4137], ["C", 0.1667, 0.3333, 0.4137], ["C", 0.3333, 0.6667, 0.4137], ["C", 0.3333, 0.1667, 0.4137], ["C", 0.5, 0.5, 0.4137], ["C", 0.6667, 0.8333, 0.4137], ["C", 0.5, 1.0, 0.4137], ["C", 0.6667, 0.3333, 0.4137], ["C", 0.8333, 0.6667, 0.4137], ["C", 0.8333, 0.1667, 0.4137], ["Si", 1.0, 0.5, 0.3729], ["Si", 0.1667, 0.8333, 0.3729], ["Si", 0.0, 0.0, 0.3729], ["Si", 0.1667, 0.3333, 0.3729], ["Si", 0.3333, 0.6667, 0.3729], ["Si", 0.3333, 0.1667, 0.3729], ["Si", 0.5, 0.5, 0.3729], ["Si", 0.6667, 0.8333, 0.3729], ["Si", 0.5, 1.0, 0.3729], ["Si", 0.6667, 0.3333, 0.3729], ["Si", 0.8333, 0.6667, 0.3729], ["Si", 0.8333, 0.1667, 0.3729], ["C", 0.1667, 0.6667, 0.3593], ["C", 0.3333, 0.0, 0.3593], ["C", 0.1667, 0.1667, 0.3593], ["C", 0.3333, 0.5, 0.3593], ["C", 0.5, 0.8333, 0.3593], ["C", 0.5, 0.3333, 0.3593], ["C", 0.6667, 0.6667, 0.3593], ["C", 0.8333, 0.0, 0.3593], ["C", 0.6667, 0.1667, 0.3593], ["C", 0.8333, 0.5, 0.3593], ["C", 0.0, 0.8333, 0.3593], ["C", 0.0, 0.3333, 0.3593], ["H", 0.1667, 0.6667, 0.3363], ["H", 0.3333, 0.0, 0.3363], ["H", 0.1667, 0.1667, 0.3363], ["H", 0.3333, 0.5, 0.3363], ["H", 0.5, 0.8333, 0.3363], ["H", 0.5, 0.3333, 0.3363], ["H", 0.6667, 0.6667, 0.3363], ["H", 0.8333, 0.0, 0.3363], ["H", 0.6667, 0.1667, 0.3363], ["H", 0.8333, 0.5, 0.3363], ["H", 0.0, 0.8333, 0.3363], ["H", 0.0, 0.3333, 0.3363], ["Si", 0.9979, 0.5, 0.998], ["Si", 0.1626, 0.8349, 0.9994], ["Si", 0.0006, 0.0068, 0.9996], ["Si", 0.1612, 0.3297, 0.0012], ["Si", 0.3295, 0.664, 0.0], ["Si", 0.3352, 0.1685, 0.9998], ["Si", 0.5019, 0.5062, 0.0003], ["Si", 0.6664, 0.8297, 0.0032], ["Si", 0.5002, 0.9965, 0.9997], ["Si", 0.6672, 0.3395, 0.0014], ["Si", 0.8398, 0.6731, 0.0008], ["Si", 0.8323, 0.1639, 0.9992], ["C", 0.1647, 0.668, 0.0128], ["C", 0.3339, 0.9999, 0.0124], ["C", 0.1684, 0.1674, 0.0138], ["C", 0.3305, 0.498, 0.0134], ["C", 0.4989, 0.8308, 0.014], ["C", 0.499, 0.3365, 0.0134], ["C", 0.67, 0.6664, 0.0146], ["C", 0.8318, 0.9995, 0.0138], ["C", 0.6664, 0.1677, 0.0123], ["C", 0.8352, 0.5037, 0.0138], ["C", 0.0017, 0.8405, 0.0139], ["C", 0.9964, 0.3321, 0.0134], ["Si", 0.1658, 0.6666, 0.0536], ["Si", 0.3331, 0.9995, 0.0537], ["Si", 0.1671, 0.1664, 0.0543], ["Si", 0.3324, 0.4991, 0.0541], ["Si", 0.4991, 0.8328, 0.0544], ["Si", 0.4994, 0.3341, 0.0542], ["Si", 0.6675, 0.666, 0.0548], ["Si", 0.8334, 0.0002, 0.0544], ["Si", 0.6671, 0.1667, 0.0537], ["Si", 0.8342, 0.501, 0.0542], ["Si", 0.0005, 0.8351, 0.0542], ["Si", 0.9988, 0.3332, 0.0539], ["C", 0.1667, 0.5, 0.0676], ["C", 0.3333, 0.8333, 0.0676], ["C", 0.1667, 1.0, 0.0676], ["C", 0.3333, 0.3333, 0.0676], ["C", 0.5, 0.6667, 0.0676], ["C", 0.5, 0.1667, 0.0676], ["C", 0.6667, 0.5, 0.0676], ["C", 0.8333, 0.8333, 0.0676], ["C", 0.6667, 1.0, 0.0676], ["C", 0.8333, 0.3333, 0.0676], ["C", 0.0, 0.6667, 0.0676], ["C", 0.0, 0.1667, 0.0676], ["Si", 0.1667, 0.5, 0.1083], ["Si", 0.3333, 0.8333, 0.1083], ["Si", 0.1667, 1.0, 0.1083], ["Si", 0.3333, 0.3333, 0.1083], ["Si", 0.5, 0.6667, 0.1083], ["Si", 0.5, 0.1667, 0.1083], ["Si", 0.6667, 0.5, 0.1083], ["Si", 0.8333, 0.8333, 0.1083], ["Si", 0.6667, 1.0, 0.1083], ["Si", 0.8333, 0.3333, 0.1083], ["Si", 0.0, 0.6667, 0.1083], ["Si", 0.0, 0.1667, 0.1083], ["C", 0.1667, 0.6667, 0.1219], ["C", 0.3333, 0.0, 0.1219], ["C", 0.1667, 0.1667, 0.1219], ["C", 0.3333, 0.5, 0.1219], ["C", 0.5, 0.8333, 0.1219], ["C", 0.5, 0.3333, 0.1219], ["C", 0.6667, 0.6667, 0.1219], ["C", 0.8333, 0.0, 0.1219], ["C", 0.6667, 0.1667, 0.1219], ["C", 0.8333, 0.5, 0.1219], ["C", 0.0, 0.8333, 0.1219], ["C", 0.0, 0.3333, 0.1219], ["Si", 0.1667, 0.6667, 0.1625], ["Si", 0.3333, 0.0, 0.1625], ["Si", 0.1667, 0.1667, 0.1625], ["Si", 0.3333, 0.5, 0.1625], ["Si", 0.5, 0.8333, 0.1625], ["Si", 0.5, 0.3333, 0.1625], ["Si", 0.6667, 0.6667, 0.1625], ["Si", 0.8333, 0.0, 0.1625], ["Si", 0.6667, 0.1667, 0.1625], ["Si", 0.8333, 0.5, 0.1625], ["Si", 0.0, 0.8333, 0.1625], ["Si", 0.0, 0.3333, 0.1625], ["C", 1.0, 0.5, 0.1759], ["C", 0.1667, 0.8333, 0.1759], ["C", 0.0, 0.0, 0.1759], ["C", 0.1667, 0.3333, 0.1759], ["C", 0.3333, 0.6667, 0.1759], ["C", 0.3333, 0.1667, 0.1759], ["C", 0.5, 0.5, 0.1759], ["C", 0.6667, 0.8333, 0.1759], ["C", 0.5, 1.0, 0.1759], ["C", 0.6667, 0.3333, 0.1759], ["C", 0.8333, 0.6667, 0.1759], ["C", 0.8333, 0.1667, 0.1759], ["Si", 1.0, 0.5, 0.2167], ["Si", 0.1667, 0.8333, 0.2167], ["Si", 0.0, 0.0, 0.2167], ["Si", 0.1667, 0.3333, 0.2167], ["Si", 0.3333, 0.6667, 0.2167], ["Si", 0.3333, 0.1667, 0.2167], ["Si", 0.5, 0.5, 0.2167], ["Si", 0.6667, 0.8333, 0.2167], ["Si", 0.5, 1.0, 0.2167], ["Si", 0.6667, 0.3333, 0.2167], ["Si", 0.8333, 0.6667, 0.2167], ["Si", 0.8333, 0.1667, 0.2167], ["C", 0.1667, 0.6667, 0.2303], ["C", 0.3333, 0.0, 0.2303], ["C", 0.1667, 0.1667, 0.2303], ["C", 0.3333, 0.5, 0.2303], ["C", 0.5, 0.8333, 0.2303], ["C", 0.5, 0.3333, 0.2303], ["C", 0.6667, 0.6667, 0.2303], ["C", 0.8333, 0.0, 0.2303], ["C", 0.6667, 0.1667, 0.2303], ["C", 0.8333, 0.5, 0.2303], ["C", 0.0, 0.8333, 0.2303], ["C", 0.0, 0.3333, 0.2303], ["H", 0.1667, 0.6667, 0.2533], ["H", 0.3333, 0.0, 0.2533], ["H", 0.1667, 0.1667, 0.2533], ["H", 0.3333, 0.5, 0.2533], ["H", 0.5, 0.8333, 0.2533], ["H", 0.5, 0.3333, 0.2533], ["H", 0.6667, 0.6667, 0.2533], ["H", 0.8333, 0.0, 0.2533], ["H", 0.6667, 0.1667, 0.2533], ["H", 0.8333, 0.5, 0.2533], ["H", 0.0, 0.8333, 0.2533], ["H", 0.0, 0.3333, 0.2533], ["N", 0.6399, 0.8371, 0.6261], ["O", 0.4024, 0.314, 0.7404], ["B", 0.5085, 0.8385, 0.628], ["O", 0.0543, 0.2331, 0.862], ["B", 0.7809, 0.2698, 0.8262], ["B", 0.8619, 0.7668, 0.9044], ["N", 0.8466, 0.1536, 0.9607], ["O", 0.2512, 0.2873, 0.8018], ["N", 0.2597, 0.7681, 0.7328], ["O", 0.0254, 0.6323, 0.6874], ["In", 0.1603, 0.5547, 0.714], ["In", 0.1677, 0.6497, 0.6464], ["N", 0.1877, 0.992, 0.6795], ["In", 0.164, 0.6611, 0.9388], ["In", 0.4074, 0.7345, 0.8931], ["O", 0.6768, 0.3009, 0.8175], ["In", 0.6772, 0.7148, 0.7097], ["In", 0.7382, 0.8829, 0.8595], ["O", 0.0205, 0.1849, 0.7559], ["In", 0.5161, 0.3439, 0.938], ["In", 0.3041, 0.4559, 0.937], ["In", 0.993, 0.8264, 0.6496], ["In", 0.1185, 0.049, 0.812], ["N", 0.4412, 0.9405, 0.781], ["N", 0.5118, 0.5343, 0.9632], ["In", 0.4671, 0.9618, 0.7352], ["O", 0.4926, 0.4579, 0.8394], ["N", 0.9912, 0.9968, 0.6271], ["O", 0.8319, 0.323, 0.8966], ["In", 0.6302, 0.1554, 0.8806], ["B", 0.8793, 0.5943, 0.6891], ["O", 0.0015, 0.0377, 0.9645], ["O", 0.3272, 0.0858, 0.7977], ["In", 0.5481, 0.5223, 0.8812], ["N", 0.9808, 0.3497, 0.6969], ["O", 0.9202, 0.8761, 0.8411], ["O", 0.3739, 0.6946, 0.623], ["B", 0.9977, 0.7924, 0.7694], ["In", 0.4701, 0.616, 0.8174], ["O", 0.7586, 0.6341, 0.8971], ["O", 0.6352, 0.9652, 0.8923], ["B", 0.9937, 0.7807, 0.9504], ["N", 0.9926, 0.4901, 0.6272], ["In", 0.2965, 0.1881, 0.7055], ["O", 0.8654, 0.7034, 0.9656], ["O", 0.4683, 0.135, 0.7117], ["O", 0.5498, 0.7159, 0.9249], ["O", 0.1357, 0.305, 0.9656], ["O", 0.9199, 0.3673, 0.8184], ["O", 0.5993, 0.8476, 0.7285], ["O", 0.8679, 0.8966, 0.896], ["O", 0.983, 0.7931, 0.9211], ["O", 0.4677, 0.5692, 0.7719], ["O", 0.593, 0.4434, 0.7841], ["In", 0.3527, 0.0063, 0.6503], ["In", 0.873, 0.2578, 0.7363], ["B", 0.3293, 0.9565, 0.7958], ["O", 0.2111, 0.8374, 0.806], ["In", 0.8541, 0.3456, 0.6574], ["O", 0.6704, 0.3561, 0.9664], ["In", 0.6284, 0.9982, 0.802], ["O", 0.691, 0.0876, 0.7132], ["B", 0.061, 0.2737, 0.6938], ["O", 0.1905, 0.3556, 0.625], ["O", 0.0184, 0.1638, 0.6746], ["O", 0.9593, 0.8418, 0.7942], ["O", 0.7682, 0.3574, 0.7532], ["O", 0.3745, 0.3165, 0.6684], ["B", 0.6906, 0.9605, 0.7109], ["O", 0.9865, 0.6583, 0.7685], ["O", 0.0247, 0.1867, 0.9218], ["In", 0.3417, 0.008, 0.9373], ["O", 0.2864, 0.6167, 0.677], ["N", 0.2136, 0.5431, 0.9073], ["O", 0.6476, 0.8313, 0.8176], ["N", 0.9916, 0.4991, 0.9616], ["B", 0.9276, 0.1285, 0.7785], ["In", 0.0802, 0.0825, 0.89], ["In", 0.8116, 0.487, 0.7908], ["O", 0.5693, 0.6001, 0.6757], ["In", 0.0381, 0.3599, 0.8922], ["O", 0.3376, 0.155, 0.6228], ["N", 0.3909, 0.3667, 0.9071], ["O", 0.2549, 0.5688, 0.8152], ["In", 0.8175, 0.3267, 0.9415], ["N", 0.7578, 0.4498, 0.6857], ["O", 0.5003, 0.982, 0.9644], ["B", 0.0004, 0.1639, 0.9523], ["O", 0.6636, 0.3267, 0.6262], ["O", 0.7314, 0.1364, 0.8403], ["O", 0.3247, 0.6511, 0.9651], ["In", 0.4646, 0.2855, 0.8161], ["O", 0.1873, 0.3208, 0.7096], ["O", 0.5669, 0.1783, 0.922], ["In", 0.1075, 0.3447, 0.8224], ["N", 0.4962, 0.9671, 0.6274], ["In", 0.3704, 0.5085, 0.6555], ["In", 0.6328, 0.4743, 0.6514], ["In", 0.251, 0.3598, 0.7584], ["O", 0.0443, 0.8903, 0.748], ["O", 0.3206, 0.8385, 0.9131], ["O", 0.3476, 0.1744, 0.9643], ["In", 0.1772, 0.1738, 0.646], ["O", 0.7682, 0.929, 0.6915], ["O", 0.9627, 0.1147, 0.8061], ["O", 0.8217, 0.6288, 0.8234], ["O", 0.2115, 0.0978, 0.8533], ["In", 0.2179, 0.6835, 0.7784], ["O", 0.6603, 0.5743, 0.7417], ["O", 0.8721, 0.7223, 0.6916], ["In", 0.8188, 0.0022, 0.649], ["O", 0.8305, 0.1759, 0.6266], ["N", 0.1685, 0.8291, 0.6279], ["O", 0.7905, 0.1047, 0.7726], ["In", 0.6626, 0.9715, 0.9378], ["O", 0.4529, 0.1498, 0.8597], ["O", 0.2663, 0.0622, 0.8988], ["N", 0.1412, 0.8373, 0.9619], ["O", 0.8181, 0.6577, 0.6261], ["O", 0.1423, 0.4796, 0.7573], ["O", 0.4964, 0.4961, 0.6221], ["B", 0.8928, 0.771, 0.8208], ["In", 0.126, 0.8373, 0.7134], ["B", 0.5679, 0.5276, 0.7655], ["O", 0.6606, 0.81, 0.9673], ["B", 0.5718, 0.6791, 0.9516], ["O", 0.5251, 0.6951, 0.8641], ["In", 0.6164, 0.3533, 0.7248], ["B", 0.318, 0.1024, 0.871]]}, "definitions": "The barrier for holes is the channel's valence edge less the insulator's, and that for electrons is the insulator's conduction edge less the channel's. By our own rule, the glass's valence edge passes over one filled level for every 20 anions, which in oxides usually puts it 0.2 to 0.7 eV under the highest, and with nitrogen can put it further. Its conduction edge passes over up to as many empty levels that are spread over fewer than ten atoms.", "notes_on_the_results": {"known_limit": "Against 12 measured cases on GaN and SiC, ten of this method's conduction edges were within about 0.8 eV, as often high as low. MgO's was about 3 eV too low, and that of an oxide of Al and Ti 1.5 eV too high. So a change in the barrier for electrons between insulators was no better than predicting none. "}, "run_times": ["r²SCAN and HSE06 on the channel's crystal (8 atoms): 8 s on 16 vCPUs (Intel Xeon).", "melt, quench and vibrations of the glass with PET-MAD, 6 runs (125 atoms): 2,377 to 2,648 s each on 4 vCPUs (AMD EPYC).", "r²SCAN relaxation of the glass in the DFT code, 6 runs (125 atoms): 367 to 990 s each on 16 vCPUs (AMD EPYC, Intel Xeon).", "levels of the glass in the DFT code, once with HSE06 and twice with dielectric-dependent PBE0, 5 runs (125 atoms): 336 to 1,055 s each on 16 vCPUs (AMD EPYC, Intel Xeon).", "melt and quench of the insulator on the channel with PET-MAD, 10 runs (297 atoms): 1,058 to 1,711 s each on 16 vCPUs (AMD EPYC, Intel Xeon).", "r²SCAN relaxation of the stack in the DFT code, 10 runs (393 atoms): 274 to 633 s each on 16 vCPUs (AMD EPYC, Intel Xeon)."]}